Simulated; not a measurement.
{"material": "amorphous SiO₂/largely crystalline HfO₂ with an oxide layer of 75% Ce and 25% Sr", "family": "dipole layers between amorphous silica and largely crystalline hafnia", "design": {"dopant": "Sr", "codopant": "Ce", "share": 75}, "added_cations_1e14_per_cm2": {"Ce": 5.44, "Sr": 1.81}, "method": "Learned potentials made this structure. NEP89 quenched the two films, and PET-MAD relaxed them, and then, with every mass set to 25 u, melted the middle of the stack at 5000 K, held it at 3200 K for 4.5 ps, cooled it to 1400 K in 9 ps and then to 100 K, and relaxed it. r²SCAN at 500 eV (PAW, Γ point, dipole correction) then relaxed it for up to 12 steps, towards 0.12 eV/Å. Atoms tagged 0 stayed where the potentials put them, and those tagged 2 moved as one body. The undoped stacks' and crystalline oxides' values were calculated beforehand in the DFT code, with the same PAW files. A threshold shift is the vacuum step of a blank, which is the same stack with a layer of HfO₂, less this stack's.", "check_against_measurements": "This method missed its check: for six elements, differences between mean shifts were 0.32 V off, where 0.25 was allowed and predicting no change gives 0.44. That supports a large change's direction, and not its size. The other quantities are unchecked. No measured shift was compared for Ce. Measured with Sr alone, in other stacks: the most negative of five caps of unknown dose (Kirsch et al., Applied Physics Letters, 2008), whose shifts were 0.25 to 0.6 V in size (Sivasubramani et al., VLSI Symposium 2007).", "limits": "There is no silicon channel, gate metal or fixed charge, and the layer was put at the interface by hand. The potentials have no explicit long-range electrostatics. PET-MAD's energies favour large dipoles more than r²SCAN's do, so it probably exaggerates differences between layers. The slab's free faces can set its gap. The melt's height is fixed by an assumed volume for each oxide, which the added thickness mostly repeats.", "note": "This is one small glass. Its step scatters from glass to glass by 0.6 to 1.2 V, depending on the layer, so only the mean of many is a prediction. A state's shares are as the DFT code divides it among the atoms, and another division would give other shares.", "zero_of_the_shifts": "The blank only adds HfO₂ to HfO₂, which should shift nothing, yet its vacuum step lies 0.26 ± 0.05 V from that of the stack with no layer, for an unknown cause. So the zero of these shifts is unsure by about that much, and those from the blank were mostly more negative than the measured ones.", "threshold_shift_of_all_cells_V": {"mean": -0.599, "standard_error": 0.063, "cells": 122, "mean_from_the_stack_with_no_layer": -0.347}, "r2SCAN": {"vacuum_step_hafnia_less_silica_eV": 0.549, "slab_gap_eV": 0.902, "highest_filled_state_shares": {"Si": 0.0, "O": 0.94, "Hf": 0.05, "Sr": 0.0, "Ce": 0.0}, "lowest_empty_state_shares": {"Si": 0.0, "O": 0.04, "Hf": 0.0, "Sr": 0.0, "Ce": 0.96}, "threshold_shift_V": -0.945, "largest_force_left_eV_per_angstrom": 0.104, "dopants": {"Ce": {"effective_coordination_number": 5.17, "oxygen_bond_angstrom": 2.243, "share_of_its_oxygens_on_Si": 0.46, "share_of_its_oxygens_on_Hf": 0.46}, "Sr": {"effective_coordination_number": 6.59, "oxygen_bond_angstrom": 2.564, "share_of_its_oxygens_on_Si": 0.4, "share_of_its_oxygens_on_Hf": 0.47}}, "Si_O_Si_bridges": 41, "oxygens_on_one_Si": 14, "O_O_bonds": 0}, "structure_from_the_learned_potentials": {"cell_angstrom": [10.5, 10.5, 30.0], "elements": "Si O O Si Si Si Si O O Si Si O Si O O O O O O Si O O Si O O O O Si O Si O Si O O O O O O Si O O O Si O Si O Si Si O Si O Si Si O O Si O O O O O O O Si O Si O O O O O O O O O O Hf O O O O O O Hf Hf O Hf Hf Hf Hf O Hf O O Hf Hf Hf O O O O O O Hf Hf O O O O O O O Hf O O Hf O O O O O Hf O Hf O O O O O O O Hf O Hf O Hf Hf O O O Hf O Hf Hf O O O O O O Sr Ce Ce O O O Ce O Sr O O Ce Ce O O Ce", "tags": "1110011111001010100011011001101010001010101110000111001010011011011101011112112112111111121112112111212211211121221112212111221212211211211122111111111111111111111111", "positions_angstrom": [[8.902, 3.253, 11.634], [4.23, 3.811, 10.83], [1.817, 10.191, 10.747], [3.596, 3.694, 6.433], [5.059, 10.08, 8.253], [8.928, 4.94, 14.336], [1.908, 6.551, 12.122], [9.273, 6.482, 13.955], [9.004, 1.65, 11.87], [4.736, 6.988, 12.565], [6.963, 6.134, 8.02], [6.933, 4.547, 8.311], [9.51, 7.375, 12.627], [4.485, 0.013, 5.042], [5.986, 2.858, 12.833], [4.47, 0.942, 7.556], [2.985, 0.688, 14.394], [0.477, 1.61, 7.7], [4.698, 9.013, 7.105], [1.615, 8.083, 6.892], [7.584, 4.815, 15.259], [10.283, 5.82, 9.159], [4.222, 6.594, 6.386], [10.238, 3.856, 10.99], [7.697, 3.556, 10.602], [10.227, 4.294, 7.042], [6.672, 10.283, 8.419], [3.192, 0.422, 10.459], [7.002, 0.444, 16.438], [5.058, 1.201, 6.039], [8.591, 3.984, 13.039], [3.952, 9.093, 5.641], [9.951, 0.045, 9.502], [4.401, 7.62, 5.105], [2.312, 8.982, 5.682], [0.42, 6.954, 6.819], [4.628, 7.561, 14.067], [8.428, 6.353, 7.318], [4.186, 3.004, 9.42], [5.656, 6.439, 7.128], [3.323, 7.281, 11.772], [4.059, 3.789, 7.98], [2.898, 1.687, 13.101], [3.115, 1.794, 9.592], [7.113, 3.211, 9.156], [4.502, 2.638, 5.589], [7.608, 0.792, 7.52], [0.862, 3.185, 7.517], [8.03, 2.126, 8.392], [7.291, 7.765, 10.804], [3.544, 3.163, 13.351], [0.663, 4.75, 10.026], [9.959, 5.845, 7.558], [2.048, 3.235, 6.417], [7.819, 9.27, 10.799], [10.395, 0.1, 7.954], [6.926, 7.05, 9.361], [1.39, 3.783, 8.944], [3.802, 5.15, 5.784], [4.373, 9.994, 9.733], [9.304, 8.924, 13.07], [8.996, 0.065, 7.091], [5.022, 5.377, 12.692], [4.755, 3.819, 12.406], [0.916, 9.347, 7.692], [1.825, 10.094, 14.86], [5.723, 2.399, 9.418], [5.925, 7.681, 11.71], [6.688, 1.162, 6.204], [1.771, 5.436, 10.942], [2.917, 7.122, 7.3], [8.45, 6.84, 11.524], [4.005, 10.435, 20.988], [1.384, 3.483, 20.186], [9.885, 9.453, 19.76], [6.797, 0.211, 24.958], [5.65, 5.928, 20.056], [4.961, 7.76, 19.319], [8.727, 5.987, 23.318], [4.464, 7.666, 16.736], [3.35, 7.846, 21.398], [9.991, 3.947, 22.576], [8.972, 1.875, 15.255], [1.098, 2.932, 18.161], [0.39, 5.9, 18.433], [1.73, 7.334, 17.648], [2.844, 0.725, 19.386], [2.977, 7.392, 19.537], [0.23, 2.34, 21.566], [5.325, 5.787, 23.827], [1.118, 6.654, 20.119], [5.655, 2.23, 21.932], [1.978, 4.762, 17.61], [3.638, 9.378, 23.786], [5.828, 9.927, 20.188], [10.428, 5.903, 21.894], [7.664, 7.565, 22.611], [1.995, 5.981, 13.626], [4.754, 0.337, 18.497], [9.732, 7.459, 17.93], [6.71, 4.788, 24.801], [9.44, 5.465, 20.028], [0.43, 7.488, 23.081], [5.557, 9.83, 23.767], [5.418, 2.636, 18.65], [9.242, 7.582, 21.244], [7.471, 2.654, 22.868], [6.194, 6.123, 21.986], [4.116, 2.542, 20.571], [7.144, 9.38, 18.641], [2.049, 2.45, 22.702], [2.351, 9.301, 19.157], [2.802, 0.522, 22.53], [6.123, 7.858, 23.938], [1.318, 1.974, 12.842], [8.378, 7.933, 19.362], [3.727, 5.436, 20.197], [6.443, 0.243, 22.15], [4.683, 4.074, 22.804], [6.922, 8.365, 20.912], [3.571, 6.519, 24.329], [2.964, 4.058, 21.608], [2.042, 9.686, 16.408], [0.681, 9.172, 17.94], [8.606, 9.244, 23.229], [9.95, 0.779, 22.673], [1.494, 0.78, 20.899], [8.962, 2.374, 24.907], [9.936, 4.061, 17.919], [1.898, 5.613, 22.295], [4.518, 1.265, 23.354], [0.312, 2.413, 14.652], [9.283, 2.487, 20.116], [8.239, 0.903, 23.788], [3.195, 2.448, 18.221], [10.261, 9.303, 21.969], [8.364, 4.03, 24.002], [6.407, 3.952, 20.183], [1.656, 2.677, 16.062], [6.444, 1.39, 20.041], [2.521, 7.646, 23.085], [1.516, 9.577, 22.834], [8.297, 3.986, 19.277], [3.504, 3.772, 16.546], [6.977, 8.128, 16.007], [0.942, 0.932, 18.329], [7.29, 2.918, 17.86], [5.045, 2.453, 16.313], [3.789, 0.922, 11.919], [0.507, 7.414, 11.961], [6.507, 0.653, 11.554], [6.092, 6.176, 16.428], [10.285, 10.36, 11.507], [10.274, 4.315, 14.926], [9.647, 9.828, 16.801], [0.373, 0.261, 14.532], [2.792, 7.124, 15.3], [4.155, 5.308, 15.512], [8.596, 0.839, 18.404], [7.066, 0.448, 13.905], [7.226, 6.202, 18.706], [5.502, 9.556, 16.786], [6.84, 2.358, 15.014], [4.978, 4.582, 17.918], [1.968, 8.706, 14.062], [8.583, 9.926, 15.044]]}, "structure_after_r2SCAN": {"cell_angstrom": [10.5, 10.5, 30.0], "elements": "Si O O Si Si Si Si O O Si Si O Si O O O O O O Si O O Si O O O O Si O Si O Si O O O O O O Si O O O Si O Si O Si Si O Si O Si Si O O Si O O O O O O O Si O Si O O O O O O O O O O Hf O O O O O O Hf Hf O Hf Hf Hf Hf O Hf O O Hf Hf Hf O O O O O O Hf Hf O O O O O O O Hf O O Hf O O O O O Hf O Hf O O O O O O O Hf O Hf O Hf Hf O O O Hf O Hf Hf O O O O O O Sr Ce Ce O O O Ce O Sr O O Ce Ce O O Ce", "tags": "1110011111001010100011011001101010001010101110000111001010011011011101011112112112111111121112112111212211211121221112212111221212211211211122111111111111111111111111", "positions_angstrom": [[8.887, 3.22, 11.606], [4.247, 3.788, 10.824], [1.82, 10.187, 10.726], [3.596, 3.694, 6.433], [5.059, 10.08, 8.253], [8.96, 4.886, 14.296], [1.931, 6.503, 12.082], [9.306, 6.423, 13.892], [9.012, 1.62, 11.851], [4.759, 6.968, 12.511], [6.963, 6.134, 8.02], [6.933, 4.547, 8.311], [9.532, 7.312, 12.561], [4.485, 0.013, 5.042], [6.014, 2.833, 12.83], [4.47, 0.942, 7.556], [2.99, 0.64, 14.322], [0.477, 1.61, 7.7], [4.698, 9.013, 7.105], [1.615, 8.083, 6.892], [7.634, 4.766, 15.239], [10.294, 5.827, 9.156], [4.222, 6.594, 6.386], [10.206, 3.829, 10.939], [7.663, 3.526, 10.603], [10.227, 4.294, 7.042], [6.672, 10.283, 8.419], [3.191, 0.423, 10.436], [7.067, 0.344, 16.387], [5.058, 1.201, 6.039], [8.592, 3.949, 13.006], [3.952, 9.093, 5.641], [9.957, 0.046, 9.503], [4.401, 7.62, 5.105], [2.312, 8.982, 5.682], [0.42, 6.954, 6.819], [4.649, 7.547, 14.009], [8.428, 6.353, 7.318], [4.184, 2.994, 9.411], [5.656, 6.439, 7.128], [3.347, 7.218, 11.708], [4.059, 3.789, 7.98], [2.918, 1.684, 13.066], [3.103, 1.788, 9.563], [7.096, 3.203, 9.147], [4.502, 2.638, 5.589], [7.608, 0.792, 7.52], [0.862, 3.185, 7.517], [8.03, 2.126, 8.392], [7.302, 7.77, 10.776], [3.58, 3.146, 13.344], [0.653, 4.736, 10.016], [9.959, 5.845, 7.558], [2.048, 3.235, 6.417], [7.854, 9.267, 10.78], [10.395, 0.1, 7.954], [6.916, 7.07, 9.339], [1.39, 3.783, 8.944], [3.802, 5.15, 5.784], [4.372, 9.988, 9.727], [9.331, 8.859, 13.003], [8.996, 0.065, 7.091], [5.086, 5.364, 12.644], [4.795, 3.798, 12.393], [0.916, 9.347, 7.692], [1.842, 9.998, 14.709], [5.714, 2.377, 9.391], [5.932, 7.712, 11.674], [6.688, 1.162, 6.204], [1.787, 5.366, 10.932], [2.917, 7.122, 7.3], [8.443, 6.813, 11.475], [4.103, 10.274, 20.905], [1.495, 3.315, 20.138], [9.971, 9.297, 19.674], [6.895, 0.026, 24.884], [5.77, 5.804, 20.022], [5.058, 7.582, 19.168], [8.825, 5.803, 23.244], [4.495, 7.559, 16.658], [3.461, 7.679, 21.314], [10.089, 3.762, 22.503], [9.03, 1.771, 15.243], [1.145, 2.778, 18.157], [0.476, 5.758, 18.358], [1.801, 7.176, 17.532], [2.93, 0.565, 19.309], [3.08, 7.23, 19.455], [0.325, 2.159, 21.511], [5.422, 5.603, 23.754], [1.219, 6.518, 20.032], [5.746, 2.07, 21.886], [2.069, 4.603, 17.625], [3.735, 9.194, 23.712], [5.93, 9.781, 20.152], [10.52, 5.72, 21.83], [7.761, 7.381, 22.538], [2.007, 5.923, 13.58], [4.859, 0.223, 18.445], [9.812, 7.32, 17.855], [6.807, 4.604, 24.728], [9.549, 5.293, 19.955], [0.527, 7.304, 23.008], [5.655, 9.645, 23.694], [5.485, 2.5, 18.619], [9.328, 7.407, 21.169], [7.569, 2.469, 22.794], [6.316, 5.917, 21.931], [4.228, 2.387, 20.494], [7.228, 9.236, 18.581], [2.147, 2.266, 22.629], [2.495, 9.14, 18.999], [2.899, 0.338, 22.457], [6.22, 7.673, 23.864], [1.342, 1.972, 12.786], [8.475, 7.785, 19.296], [3.863, 5.283, 20.146], [6.54, 0.058, 22.077], [4.781, 3.89, 22.731], [6.971, 8.136, 20.821], [3.668, 6.334, 24.256], [3.067, 3.888, 21.54], [2.061, 9.499, 16.235], [0.762, 9.026, 17.854], [8.703, 9.06, 23.155], [10.047, 0.594, 22.599], [1.591, 0.6, 20.821], [9.06, 2.19, 24.834], [10.012, 3.937, 17.807], [1.996, 5.429, 22.222], [4.615, 1.08, 23.28], [0.348, 2.349, 14.616], [9.436, 2.362, 19.977], [8.337, 0.718, 23.715], [3.27, 2.297, 18.15], [10.361, 9.114, 21.916], [8.461, 3.845, 23.929], [6.498, 3.814, 20.084], [1.685, 2.582, 16.015], [6.559, 1.242, 19.978], [2.618, 7.462, 23.012], [1.614, 9.393, 22.76], [8.388, 3.856, 19.164], [3.533, 3.658, 16.503], [7.018, 8.024, 15.969], [1.046, 0.765, 18.235], [7.347, 2.782, 17.756], [5.091, 2.345, 16.231], [3.807, 0.933, 11.879], [0.516, 7.341, 11.886], [6.484, 0.616, 11.562], [6.09, 6.034, 16.431], [10.294, 10.336, 11.509], [10.312, 4.249, 14.859], [9.735, 9.714, 16.713], [0.39, 0.177, 14.388], [2.819, 7.096, 15.222], [4.185, 5.216, 15.479], [8.671, 0.691, 18.343], [7.108, 0.401, 13.869], [7.336, 6.026, 18.626], [5.58, 9.416, 16.785], [6.896, 2.288, 15.044], [5.051, 4.458, 17.831], [2.011, 8.654, 13.857], [8.609, 9.839, 14.991]]}, "run_times": ["melt and quench of 2 cells with the learned potential PET-MAD, 64 runs (166 atoms): 2,033 to 5,588 s each on 4 vCPUs (AMD EPYC, Intel Xeon).", "r²SCAN relaxation, 128 runs (166 atoms): 487 to 14,001 s each on 16 vCPUs (AMD EPYC, Intel Xeon).", "HSE06 single point, 4 runs (166 atoms): 531 to 1,068 s each on 16 vCPUs (AMD EPYC, Intel Xeon)."]}